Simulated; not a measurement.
{"formula": "Sc6IrAs2", "space_group": "P-62m", "property": "electric field gradients and quadrupole couplings", "method": {"name": "r²SCAN", "program": "dft", "known_error": "These runs use the DFT code's usual PAW data, as the ground state did."}, "notes": ["The gradients are for atoms at rest. Vzz is the tensor's principal value of largest size. A coupling is the size of eQVzz/h, for the isotope's tabulated quadrupole moment Q (Stone, IAEA, INDC(NDS)-0833, 2021). A site's number counts its element's sites in the structure's order.", "Spin–orbit coupling is left out, which can move the gradients at and beside Ir. In our tests it moved some heavy elements' by next to nothing, and Bi's in Bi₂Se₃ by over half.", "The gradients are those of the magnetic state, whose order, uneven filling of the orbitals or slight distortion can give a site a gradient or an asymmetry that the structure's symmetry forbids. Where it makes a site's atoms differ, the largest is given. An NQR line leaves out the hyperfine field of that order, which would split it.", "The remaining notes are on the crystal's structure and ground state.", "r²SCAN can give a metal moments that are too large, or that the real one lacks, and can choose the wrong order."], "caution": "Some of these results are doubtful; see the notes after them.", "structure": {"cell": {"a": 7.368, "c": 3.877}, "sites": [["Sc", "3f", 0.4056, 0, 0], ["Sc", "3g", 0.7507, 0, 0.5], ["Ir", "1a", 0, 0, 0], ["As", "2d", "1/3", "2/3", 0.5]], "relaxed_in": "r²SCAN", "starting_structure": "a calculated one from the Alexandria database"}, "values": {"sites": {"Sc1": {"Vzz_1e21_V_per_m2": -2.54, "asymmetry": 0.11, "isotope": "45Sc", "quadrupole_coupling_size_MHz": 13.5, "highest_NQR_line_MHz": 2.89}, "Sc2": {"Vzz_1e21_V_per_m2": 2.09, "asymmetry": 0.55, "isotope": "45Sc", "quadrupole_coupling_size_MHz": 11.1, "highest_NQR_line_MHz": 2.3}, "Ir": {"Vzz_1e21_V_per_m2": 20.9, "asymmetry": 0.0, "Vzz_axis": "along c", "isotope": "191Ir", "quadrupole_coupling_size_MHz": 413, "highest_NQR_line_MHz": 206}, "As": {"Vzz_1e21_V_per_m2": 0.27, "asymmetry": 0.0, "isotope": "75As", "quadrupole_coupling_size_MHz": 2.01, "highest_NQR_line_MHz": 1.0}}}, "ground_state": {"method": "r²SCAN", "program": "dft", "energy_above_hull_meV_per_atom": 33, "magnetic_order": "ferromagnetic"}, "notes_on_the_results": {"notes": ["By Löwdin's projections in the DFT code, Ir's d orbitals hold 8.09 electrons, and dxy + dx²−y² − (dxz + dyz)/2 − dz² is 0.00, with z along the axis of Vzz. These counts move charge from anions to cations, so they compare only between sites with like neighbours, and to about 0.03 electron. A positive imbalance makes Vzz more positive, but uneven p orbitals, which aren't counted, often outweigh it.", "The gradient at Ir is less sure than the known error says.", "At Sc1, Sc2 and As, a coarser mesh of k-points may change the gradient by up to a quarter, or by 0.04 × 10²¹ V/m² where it is small."]}, "run_times": {"this_property": ["r²SCAN single point with electric field gradients (9 atoms, 2,541 k-points, spin-polarised): 4.0 min on 4 vCPUs (Intel Xeon).", "r²SCAN single point with electric field gradients on a coarser k-mesh as a check (9 atoms, 1,296 k-points, spin-polarised): 2.5 min on 4 vCPUs (Intel Xeon).", "r²SCAN single point (9 atoms, 624 k-points, spin-polarised): 2.1 min on 4 vCPUs (AMD EPYC).", "Together these used 35 vCPU-minutes."]}}